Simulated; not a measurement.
{"formula": "Ca2Au6Si3", "space_group": "P-62m", "property": "orbital make-up of the electronic states", "method": {"name": "r²SCAN, with Löwdin's projections of the states", "program": "our DFT code", "known_error": "In our tests on 61 crystals, our DFT code and VASP agreed within 0.05 eV on a centre and 1 point on a share nine times in ten, but another choice of orbitals often changes a share by 10 to 60% of itself, and typically moves a centre by 0.1 eV, or by 0.3 for an early metal's d and 0.7 for a metal's p."}, "notes": ["Our DFT code projects the states on free atoms' orbitals, made orthogonal by Löwdin's method, and our own script averages over energy, so counts and shares are approximate.", "A shell's centre is the mean energy of the middle 80% of its filled states, over all its element's atoms, and its marks are the means around their 10% and 90% points. Its count includes its share of the bonds, so a formally empty shell has one too.", "Energies are from the Fermi level, and states are counted down to −12 eV, or −17 for Si 3p. A shell may have gaps between its marks, so its centre is a mean and needn't be a level. Weight in a distant band can pull a mark far out, and the centre too.", "Densities of states are of both spins, and are converged to about 5%, except beside narrow peaks and in dips. Those at the Fermi level are averaged over about 0.1 eV, so beside a steep edge they take in its tail.", "The rest of the states lies in shells that aren't named, such as most elements' outer s, or in no orbital, as between the atoms. Most metals' empty p shells aren't projected on, so their neighbours' counts and shares take in part of that weight.", "The empty d shell of Ca is projected on for the shares, and not for the counts.", "The d shell of Ca is wide enough to take in part of the neighbours' states, so its weight at the Fermi level can be too high.", "These states are calculated without spin–orbit coupling, which would split Au 5d."], "structure": {"cell": {"a": 7.57, "c": 4.368}, "sites": [["Ca", "2c", "1/3", "2/3", 0], ["Au", "3f", 0.2169, 0, 0], ["Au", "3g", 0.6752, 0, 0.5], ["Si", "3g", 0.3567, 0, 0.5]], "relaxed_in": "r²SCAN", "starting_structure": "a calculated one from the Alexandria database"}, "values": {"filled_shells": {"Au 5d": {"electrons_per_atom": 9.7, "centre_eV": -5.17, "lower_mark_eV": -6.6, "upper_mark_eV": -3.4}, "Si 3p": {"electrons_per_atom": 3.4, "centre_eV": -3.77, "lower_mark_eV": -6.9, "upper_mark_eV": -0.6}}, "states_at_the_fermi_level_per_eV_per_atom": 0.44, "mean_states_per_eV_per_atom_in_ranges_from_the_fermi_level": {"−1.5 to 0 eV": 0.35, "−0.3 to 0 eV": 0.36, "0 to 0.3 eV": 0.39, "0 to 1.5 eV": 0.32}, "shares_at_the_fermi_level_percent": {"Si 3p": 37, "Ca 3d": 16, "Au 5d": 15, "the rest": 32}, "states_at_the_fermi_level_per_eV_per_atom_of_its_element": {"Ca 3d": 0.37, "Au 5d": 0.12, "Si 3p": 0.59}}, "ground_state": {"method": "r²SCAN", "program": "our DFT code", "energy_above_hull_meV_per_atom": 0, "magnetic_order": "none"}, "notes_on_the_results": {"notes": ["Within 1.5 eV of the Fermi level the density of states, per eV and atom and averaged over about 0.1 eV, is highest (0.48) at −0.60 eV. Within 1.5 eV of the Fermi level it is lowest (0.23) at −0.30 eV."]}, "run_times": {"this_property": ["Our DFT code, r²SCAN single point with density of states, 2 runs (11 atoms, 288 k-points, 1,500-point k-mesh for the density of states): 24 to 27 s each on 16 vCPUs (AMD EPYC).", "Of these, the runs added for the analysis of the shells (methods run: r²SCAN) used 6.4 vCPU-minutes.", "Of these, the runs added for the analysis of the Fermi level (methods run: r²SCAN) used 7.2 vCPU-minutes.", "A calculation may also rest on runs that weren't added for it."]}}